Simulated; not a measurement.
{"material": "A free film of rock salt (Fm-3m) GaN with (100) faces, 8 layers of cations thick, in a 2×2 cell, at its crystal's own lattice, with 2 × (HF taken up) on each face of the cell", "series": ["A free film of a compound in the phase rock salt (Fm-3m) with (100) faces, 8 layers of cations thick, in a 2×2 cell, at its crystal's own lattice, with 2 × (HF taken up) on each face of the cell. What changes is the compound.", "A free film of rock salt (Fm-3m) GaN with (100) faces, 8 layers of cations thick, in a 2×2 cell, at its crystal's own lattice, with both faces ended alike. What changes is the ending."], "method": "Plane-wave PAW DFT in VASP 6.6.1, with static nuclei and a 600 eV cutoff, on a neutral periodic film of Ga32N32F4H4 with 14 Å of vacuum and a dipole correction. It was cut from the crystal's r²SCAN+rVV10 structure (indexed on a cell of 4.218, 4.218 and 4.218 Å at 90.0°, 90.0° and 90.0°), with a face of 5.965 × 5.965 Å at 90.0°. Energies are on a 2×3 k-mesh that is shifted off Γ. Levels are on a 3×3 one with Γ, which can miss a band's edge, and so are HSE06's energies, as differences from r²SCAN+rVV10's. One-shot HSE06 is HSE06's energy and levels on r²SCAN+rVV10's orbitals, without self-consistency. There is no vibrational energy, substrate or electrode. The learned potential PET-MAD, with an electrostatic term of ours, relaxed 483 arrangements of a face on 1 cut of the crystal, with the inside held, and then 92 whole films. It also relaxed 5 starts made from the forms that like films take at another thickness or strain, in a smaller cell or in a like compound. This film comes from such a start. With steps from PET-MAD, r²SCAN+rVV10 relaxed 7 structures, and this is the lowest that keeps the phase. The others ended +0.00, -11.22, -14.38, -15.04, -15.15 and -17.00 eV from it. No larger cell was searched, and no other phase unless this film or a like one fell into it. Its cations were cut only as they can be in the face's smallest cell. Every atom was free, with no symmetry. The other functionals' values are single points on that structure and on its crystal's. By our own marks, a film keeps its phase if at most a twentieth of its middle layers' bonds break, as few are new, and as vectors they lie within 0.35 Å of the crystal's on average. A bond that moves by over 1.2 Å counts as broken.", "known_errors": ["We have no measured energy for this sort of ending.", "The crystals' ionisation energies in HSE06, one-shot or self-consistent, against 9 from photoemission on oxides and GaN: 7% off on average (our mark is 10%), and 3 are too large in size; the changes between them are 71% off (mark 50%), and 24 of 27 go the right way. This missed our marks.", "A search with twice the effort, from another seed, found a lower form, by over 0.02 J/m², in 3 of 34 films with an ending or moved ions that keep their phase. The largest gain was 0.09 J/m², or 8% of their mean surface energy.", "The records give the forms so found, but a film with no such start may have missed as much.", "With hydrogen on the faces, the levels depend on which of several nearly tied arrangements is lowest. In 33 of our first 94 watered films with several forms, those within 0.1 eV of each other differed by over 0.5 eV in the vacuum's step, and by up to 1.9 eV, or 30% of an ionisation energy.", "In PBEsol, Quantum ESPRESSO's energies for each area differ from VASP's by 1.1% on average, in 82 of our bare films.", "On average over the 22 of our bare GaN films that had both, one-shot HSE06 differs from self-consistent HSE06 by 0.2% in the energy for each area, +0.15 eV (+2.4%) in the ionisation energy and -0.00 eV (-0.1%) in the gap."], "doubts": ["Some of these results are doubtful; see the notes after them."], "thickness_at_the_crystal's_density_nm": 1.69, "r²SCAN+rVV10_phase": "Of the 144 bonds that its middle has as cut, it has broken 4, and it has made 0 new. As vectors they lie 0.16 Å from the crystal's. The coordination there is 5.9. So it keeps its phase. It is only metastable, as another film that was found lies 17.00 eV a cell (531 meV per cation) lower in r²SCAN+rVV10, at the same lattice. Of the 144 bonds that that one's middle has as cut, it has broken 78, and it has made 6 new. As vectors they lie 1.18 Å from the crystal's. The coordination there is 4.0. So it has left its phase, as it was cut. Of the compound's crystals that we calculated, each turned and strained to fit, the nearest to its middle is layered hexagonal (P6₃/mmc), with the atoms a root-mean-square 0.33 Å off, and the next is wurtzite (P6₃mc), at 0.48 Å. That is no close fit.", "energies": {"about": "The film's energy over that of its crystal and the gases, for the area of its two faces, so it's their mean. The cell takes up 4 HF, as free molecules at 0 K.", "surface_energy_J_per_m2": {"r²SCAN+rVV10": -0.921, "r²SCAN": -1.309, "PBEsol": -1.166, "LDA": -1.136, "one-shot HSE06": -1.388}, "the_compound's_usual_phase": "wurtzite (P6₃mc)", "the_film's_energy_over_that_phase's_crystal_and_the_gases_meV_per_cation": {"r²SCAN+rVV10": 739.9, "r²SCAN": 747.7, "PBEsol": 711.4, "LDA": 714.9, "one-shot HSE06": 779.1}, "its_own_crystal's_part_of_that_meV_per_cation": {"r²SCAN+rVV10": 867.8, "r²SCAN": 929.5, "PBEsol": 873.2, "LDA": 872.5, "one-shot HSE06": 971.7}, "coverage": "5.62 × (HF taken up) per nm²", "energy_of_the_change_from_the_bare_film_eV": {"for": "each (HF taken up)", "r²SCAN+rVV10": -2.58, "r²SCAN": -2.667, "PBEsol": -2.456, "LDA": -2.65, "one-shot HSE06": -2.678, "methods_agree_on_the_sign": "yes"}}, "r²SCAN+rVV10_stress": {"about": "The film's stress beyond its crystal's, as the mean of its two faces. It's positive where a face would shrink, and x is along the cell's first axis.", "surface_stress_N_per_m": {"xx": 0.6, "yy": -0.03, "xy": 0.01}}, "levels_eV": {"the_top's_vacuum_over_the_bottom's": {"r²SCAN+rVV10": -0.01, "r²SCAN": -0.01, "PBEsol": -0.01, "LDA": -0.01}, "about_the_edges": "Against the vacuum beside each face. The film's own edges are its last filled and first empty levels, wherever in the film they lie. The crystal's edges are those of the bulk, placed by the mean potential at the middle layers' cations, so they leave out surface states and confinement.", "the_film's_own_edges": {"r²SCAN+rVV10": {"top": {"ionisation_energy": 6.15, "electron_affinity": 4.56}, "bottom": {"ionisation_energy": 6.16, "electron_affinity": 4.56}, "gap": 1.6}, "one-shot HSE06": {"top": {"ionisation_energy": 6.63, "electron_affinity": 4.34}, "bottom": {"ionisation_energy": 6.63, "electron_affinity": 4.34}, "gap": 2.29}}, "the_crystal's_edges": {"r²SCAN+rVV10": {"top": {"ionisation_energy": 6.12, "electron_affinity": 5.01}, "bottom": {"ionisation_energy": 6.13, "electron_affinity": 5.02}, "gap": 1.11}, "one-shot HSE06": {"top": {"ionisation_energy": 6.59, "electron_affinity": 4.79}, "bottom": {"ionisation_energy": 6.59, "electron_affinity": 4.8}, "gap": 1.8}}, "change_in_the_crystal's_ionisation_energy_from_the_bare_film_as_the_faces'_mean": {"r²SCAN+rVV10": 1.24, "one-shot HSE06": 1.24, "methods_agree_on_the_sign": "yes"}}, "r²SCAN+rVV10_structure": {"about": "Coordinations are Hoppe's effective ones, with their weighted bond lengths. An anion's charge is Bader's, with its hydrogens'. A face's anions are those down to 1.2 Å under its outer layer of cations.", "space_group_within_0.05_A": "P1", "its_cut_leaves_two_like_faces": true, "the_crystal": {"coordination": 6.0, "bond_A": 2.109, "bader_charge_e": 1.73, "anions": ["4 N on 6 cations at 2.11 Å, -1.73 e"]}, "layers_of_cations_from_the_top": {"coordination": [3.8, 5.3, 5.9, 6.0, 6.0, 5.9, 5.3, 3.8], "bond_A": [1.905, 2.09, 2.105, 2.107, 2.108, 2.104, 2.09, 1.906], "bader_charge_e": [1.71, 1.68, 1.72, 1.73, 1.73, 1.72, 1.68, 1.71]}, "spacings_between_them_A": [2.896, 2.108, 2.111, 2.109, 2.111, 2.106, 2.896], "their_changes_from_the_crystal's_percent": [37.3, 0.0, 0.1, 0.0, 0.1, -0.1, 37.3], "each_face's_anions_and_any_foreign_ones_inside": {"top": ["1 F on 1 cation at 1.77 Å, -0.74 e", "1 F on 2 cations at 1.94 Å, -0.78 e", "1 N on 3 cations at 1.86 Å, -1.59 e", "2 N on 4 cations at 1.94 Å, -1.61 e", "1 NH2 on 2 cations at 1.98 Å, -0.46 e"], "bottom": ["1 F on 1 cation at 1.77 Å, -0.74 e", "1 F on 2 cations at 1.94 Å, -0.78 e", "1 N on 3 cations at 1.86 Å, -1.59 e", "2 N on 4 cations at 1.94 Å, -1.61 e", "1 NH2 on 2 cations at 1.98 Å, -0.46 e"]}, "cell_A": [[5.965, 0.0, 0.0], [0.0, 5.965, 0.0], [0.0, 0.0, 36.6]], "fractional_positions": {"F": "0.7152 0.7038 0.8083; 0.5056 0.9903 0.7569; 0.7439 0.7410 0.2430; 0.5334 0.4544 0.1917", "H": "0.0654 0.9928 0.7900; 0.9203 0.1631 0.7648; 0.3300 0.9140 0.2352; 0.1849 0.7440 0.2100", "N": "0.9968 0.0095 0.7646; 0.7501 0.5682 0.7266; 0.2476 0.2873 0.7029; 0.2479 0.7479 0.7012; 0.5144 0.5096 0.6474; 0.9819 0.5080 0.6469; 0.5084 0.0141 0.6417; 0.9917 0.0131 0.6416; 0.2502 0.7554 0.5885; 0.2501 0.2683 0.5872; 0.7485 0.7549 0.5856; 0.7485 0.2692 0.5848; 0.0020 0.0097 0.5299; 0.4969 0.0097 0.5292; 0.0021 0.5152 0.5284; 0.4969 0.5150 0.5277; 0.7518 0.2605 0.4724; 0.2464 0.2606 0.4717; 0.7521 0.7637 0.4706; 0.2469 0.7639 0.4700; 0.5003 0.5049 0.4148; 0.5003 0.0197 0.4147; 0.9988 0.5057 0.4121; 0.9989 0.0191 0.4120; 0.2564 0.7616 0.3584; 0.7396 0.7634 0.3583; 0.2691 0.2585 0.3530; 0.7365 0.2617 0.3527; 0.0014 0.4978 0.2985; 0.0016 0.0372 0.2974; 0.4993 0.3179 0.2733; 0.2531 0.7606 0.2354", "Ga": "0.7535 0.7855 0.7623; 0.2366 0.0143 0.7268; 0.4801 0.5196 0.7023; 0.0164 0.5208 0.7013; 0.2503 0.2500 0.6478; 0.2518 0.7841 0.6469; 0.7495 0.7672 0.6410; 0.7491 0.2570 0.6405; 0.4960 0.5126 0.5866; 0.0031 0.5127 0.5866; 0.0035 0.0126 0.5864; 0.4964 0.0127 0.5863; 0.7497 0.7612 0.5291; 0.7496 0.2637 0.5289; 0.2491 0.2636 0.5287; 0.2494 0.7615 0.5285; 0.9995 0.5114 0.4714; 0.9994 0.0134 0.4712; 0.4991 0.5112 0.4710; 0.4991 0.0135 0.4710; 0.7524 0.7632 0.4136; 0.2454 0.7629 0.4136; 0.2460 0.2622 0.4134; 0.7529 0.2624 0.4133; 0.4999 0.0070 0.3594; 0.4989 0.5172 0.3590; 0.9962 0.5343 0.3528; 0.9987 0.0006 0.3525; 0.2329 0.2709 0.2986; 0.7692 0.2697 0.2977; 0.0130 0.7649 0.2732; 0.4960 0.5360 0.2377"}}, "notes_on_the_results": {"doubts": ["Any faces with which it leaves its phase are passed over, so its faces needn't be those that it has at other thicknesses.", "No barrier towards the lower film was calculated, so this one may only rest on a shoulder on the way there."]}, "run_times": ["a crystal's r²SCAN+rVV10 relaxation in VASP, with steps from PET-MAD, 4 runs (2 to 4 atoms): 209 to 715 s each on 8 vCPUs (AMD EPYC).", "a search of the faces with the learned potential PET-MAD, 5 runs (16 to 72 atoms): 37 to 530 s each on 16 vCPUs (AMD EPYC, Intel Xeon).", "a film's r²SCAN+rVV10 relaxation in VASP, with steps from PET-MAD (16 atoms): 287 s on 16 vCPUs (Intel Xeon).", "a film's r²SCAN+rVV10 relaxation in VASP, with steps from PET-MAD, 30 runs (72 atoms): 907 to 4,204 s each on 32 vCPUs (AMD EPYC, Intel Xeon).", "relaxations with the learned potential PET-MAD, 3 runs (72 atoms): 99 to 125 s each on 8 vCPUs (AMD EPYC, Intel Xeon).", "a film's single points in VASP, in r²SCAN+rVV10, r²SCAN, PBEsol and the LDA, with Bader's charges by critic2 (72 atoms): 2,350 s on 32 vCPUs (Intel Xeon).", "a film's one-shot HSE06 single point in VASP, after one in r²SCAN+rVV10 (72 atoms): 1,617 s on 32 vCPUs (Intel Xeon).", "a crystal's single points in VASP, in r²SCAN+rVV10, r²SCAN, PBEsol and the LDA, with Bader's charges by critic2, 4 runs (2 to 8 atoms): 108 to 286 s each on 8 vCPUs (AMD EPYC).", "a crystal's one-shot HSE06 single point in VASP, after one in r²SCAN+rVV10 (8 atoms): 243 s on 16 vCPUs (Intel Xeon).", "a crystal's one-shot HSE06 single point in VASP, after one in r²SCAN+rVV10, 3 runs (2 to 4 atoms): 308 to 348 s each on 8 vCPUs (AMD EPYC).", "a film's single points in VASP, in r²SCAN+rVV10, r²SCAN, PBEsol and the LDA, with Bader's charges by critic2 (16 atoms): 365 s on 16 vCPUs (AMD EPYC).", "a film's one-shot HSE06 single point in VASP, after one in r²SCAN+rVV10 (16 atoms): 670 s on 16 vCPUs (AMD EPYC).", "a crystal's r²SCAN+rVV10 relaxation in VASP, with steps from PET-MAD (8 atoms): 533 s on 16 vCPUs (AMD EPYC).", "a molecule's r²SCAN+rVV10 relaxation in VASP, and its single points in the other functionals (2 atoms): 496 s on 16 vCPUs (AMD EPYC)."]}